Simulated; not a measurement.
{"formula": "Zr3O3N2", "space_group": "Cm", "property": "point defect", "of": {"defect": "C on N's site", "site": ["N", "2a", 0.0934, 0, 0.1785]}, "method": {"name": "HSE06 supercell at one k-point, with the atoms held where r²SCAN left them after a search in PBEsol, and corrected for its size", "program": "VASP 6.6.1, with our DFT code for the band gap and the permittivities, and pydefect 0.10.1 for the correction"}, "notes": ["VASP then ran HSE06 on six of the defect's structures and on the perfect cell, with the atoms held. Those are the states that were stable in r²SCAN or might become so, and the hybrid hasn't tested any other charge. The valence-band top is the perfect cell's highest level, moved by r²SCAN's step from its k-point to the true top, and the gap of 3.9 eV is HSE06's by our DFT code.", "The remaining notes are on the crystal's structure and ground state.", "The gap in r²SCAN is typically 20 to 30% too narrow, by our tests."], "caution": "Some of these results are doubtful; see the notes after them.", "structure": {"cell": {"a": 10.599, "b": 4.053, "c": 10.655, "beta": 90.39}, "sites": [["Zr", "2a", 0, 0, 0], ["Zr", "2a", 0.0025, 0, 0.3707], ["Zr", "2a", 0.0473, 0, 0.6823], ["Zr", "2a", 0.665, 0, 0.1903], ["Zr", "2a", 0.7147, 0, 0.4939], ["Zr", "2a", 0.7173, 0, 0.8711], ["O", "2a", 0.5504, 0, 0.0058], ["O", "2a", 0.6104, 0, 0.6866], ["O", "2a", 0.8093, 0, 0.046], ["O", "2a", 0.8124, 0, 0.3187], ["O", "2a", 0.8975, 0, 0.8155], ["O", "2a", 0.9018, 0, 0.5503], ["N", "2a", 0.0934, 0, 0.1785], ["N", "2a", 0.1531, 0, 0.8607], ["N", "2a", 0.1578, 0, 0.516], ["N", "2a", 0.5596, 0, 0.3595]], "relaxed_in": "r²SCAN", "starting_structure": "a calculated one from the Materials Project"}, "values": {"host_band_gap_eV": 3.88, "stable_charges": [3, -1], "further_charges_may_be_stable": true, "transition_levels": [{"charges": "+3/-1", "above_valence_band_eV": 1.68, "below_conduction_band_eV": 2.2}]}, "ground_state": {"method": "r²SCAN", "program": "our DFT code", "energy_above_hull_meV_per_atom": 3, "magnetic_order": "none"}, "notes_on_the_results": {"notes": ["Charges from +3 to −1 were calculated, in a supercell of 80 atoms whose images lie 10.6 Å apart. There, at one mean-value k-point, away from Γ, VASP relaxed 17 defect structures with PBEsol, and then, with r²SCAN, the best at each charge that the defect held. A relaxation stops, often at its first step in the second functional, once it is predicted to gain under 4 meV more in the first or 8 meV in the second, and that gain is counted. One that runs out of steps may have up to 50 meV left. The size correction (after Kumagai and Oba) uses a static permittivity of 13 to 25 by axis. Of three sites it is on the one that is lowest at a charge of −1, by 0.03 and 0.21 eV in PBEsol. Its other charges were started only there, and on another site its levels may differ. Of the four sites that N has, only three were calculated.", "As the Fermi level rises through the gap, the defect's charge goes from +3 to −1. (+3/−1) lies 1.68 eV above the valence-band top and 2.20 eV below the conduction-band bottom. It takes more than one electron at once (negative U), and there the charge +2 lies 0.17 eV higher, +1 lies 0.73 eV higher and 0 lies 0.41 eV higher.", "Counting from the valence-band top, the study from r²SCAN's energies, in the same gap, has (+3/−1) at 1.60 eV.", "At a charge of −1, it has 4 Zr at 2.13 to 2.23 Å, where N had 4 Zr at 2.14 to 2.27 Å. At a charge of +3, it has 1 N at 1.32 Å and 2 Zr at 2.23 to 2.32 Å, where N had 4 Zr at 2.14 to 2.27 Å (of which 2 Zr are now 2.49 to 2.83 Å away), and lies 0.6 Å off the site, and one N atom has moved 0.9 Å towards the defect's site.", "At a charge of +3, HSE06 leaves a force of 0.9 eV/Å, net of any in the perfect cell, on an atom, so that state might gain up to some tenths of an eV by relaxing.", "No charge more positive than +3 was calculated, though it may reach one, so a level may be missing. Only the nearest neighbours are listed, so longer bonds may be left out.", "HSE06 often makes so wide a gap too narrow, by a few tenths of an eV or, in the widest, by over 2 eV, so levels may lie further from one edge or both than is given, and one just inside the true gap may be missed."], "on_the_method": {"known_error": "Only two deep acceptors' levels were checked, which were 0.06 and 0.13 eV deeper than measured."}}, "run_times": {"this_property": ["Our DFT code, r²SCAN single point (16 atoms, 48 k-points): 8 s on 4 vCPUs (AMD EPYC).", "Our DFT code, HSE06 single point with band energies (16 atoms, 24 k-points, bands at 4 k-points): 72 s on 16 vCPUs (AMD EPYC).", "Our DFT code, r²SCAN single point with band energies (16 atoms, 98 k-points, bands at 4 k-points): 15 s on 4 vCPUs (AMD EPYC).", "Our DFT code, r²SCAN DFPT Γ-point phonons, permittivity and Born charges with their ground state (16 atoms, 48 k-points, further k-points of its own for the field's response): 48 s on 16 vCPUs (AMD EPYC).", "pydefect, finite-size charge corrections, 27 runs: 2 to 5 s each on 4 vCPUs, summing to 79 s.", "Its runs, timed or not, include those on the perfect crystal, and the semilocal search for the defect's structures."]}}